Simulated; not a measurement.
{"formula": "BaSn2O3", "space_group": "C2/c", "property": "point defect", "of": {"defect": "interstitial H"}, "method": {"name": "HSE06 supercell at one k-point, with the atoms held where r²SCAN left them after a search in PBEsol, and corrected for its size", "program": "VASP 6.6.1, with our DFT code for the band gap and the permittivities, and pydefect 0.10.1 for the correction", "known_error": "Hydrogen's levels were 0.09 eV from measured ones on average in eight semiconductors."}, "notes": ["Charges from +1 to −1 were calculated, in a supercell of 48 atoms whose images lie 10.2 Å apart. There, at one mean-value k-point, away from Γ, VASP relaxed twelve defect structures with PBEsol, and then, with r²SCAN, the best at each charge that the defect held. A relaxation stops, often at its first step in the second functional, once it is predicted to gain under 4 meV more in the first or 8 meV in the second, and that gain is counted. One that runs out of steps may have up to 50 meV left. The size correction (after Kumagai and Oba) uses a static permittivity of 11 to 32 by axis.", "VASP then ran HSE06 on three of the defect's structures and on the perfect cell, with the atoms held. Those are the states that were stable in r²SCAN or might become so, and the hybrid hasn't tested any other charge. The valence-band top is the perfect cell's highest level, moved by r²SCAN's step from its k-point to the true top, and the gap of 1.7 eV is HSE06's by our DFT code. These values leave out spin–orbit coupling, which hardly changes the ground state's gap.", "Only its likeliest places were calculated, so a lower one may have been missed. Only the nearest neighbours are listed, so longer bonds may be left out.", "The remaining notes are on the crystal's structure and ground state.", "The gap in r²SCAN is typically 20 to 30% too narrow, by our tests."], "values": {"host_band_gap_eV": 1.73, "stable_charges": [1, -1], "transition_levels": [{"charges": "+1/-1", "above_valence_band_eV": 1.34, "below_conduction_band_eV": 0.38}]}, "structure": {"cell": {"a": 5.69, "b": 10.822, "c": 8.15, "beta": 90.79}, "sites": [["Ba", "4e", 0, 0.0126, 0.25], ["Sn", "8f", 0.0063, 0.3238, 0.5065], ["O", "4e", 0, 0.6283, 0.25], ["O", "8f", 0.1341, 0.1419, 0.5191]], "relaxed_in": "r²SCAN", "starting_structure": "a calculated one from the Open Quantum Materials Database"}, "ground_state": {"method": "r²SCAN", "program": "our DFT code", "energy_above_hull_meV_per_atom": 83, "magnetic_order": "none"}, "notes_on_the_results": {"notes": ["As the Fermi level rises through the gap, the defect's charge goes from +1 to −1. (+1/−1) lies 1.34 eV above the valence-band top and 0.38 eV below the conduction-band bottom. It takes more than one electron at once (negative U), and there the charge 0 lies 0.18 eV higher.", "Counting from the valence-band top, the study from r²SCAN's energies, in the same gap, has (+1/−1) at 1.19 eV.", "At a charge of +1, it has 1 O at 0.99 Å. At a charge of −1, it has 2 Sn at 2.01 Å.", "The remaining notes are on the crystal's structure and ground state.", "The crystal's relaxation began in space group P-1 with 12 atoms in the primitive cell, and ended within 0.03 Å of the higher symmetry of space group C2/c."]}, "run_times": {"this_property": ["Our DFT code, r²SCAN single point (12 atoms, 48 k-points): 12 s on 4 vCPUs (AMD EPYC).", "Our DFT code, r²SCAN single point (12 atoms, 168 k-points): 12 s on 16 vCPUs (AMD EPYC).", "Our DFT code, HSE06 single point with band energies (12 atoms, 75 k-points, bands at 6 k-points): 6.8 min on 16 vCPUs (AMD EPYC).", "Our DFT code, r²SCAN single point with band energies (12 atoms, 80 k-points, bands at 4 k-points): 19 s on 4 vCPUs (AMD EPYC).", "Our DFT code, r²SCAN DFPT Γ-point phonons, permittivity and Born charges with their ground state (12 atoms, 75 k-points, further k-points of its own for the field's response): 69 s on 16 vCPUs (AMD EPYC).", "Our DFT code, r²SCAN DFPT Γ-point phonons with their ground state (12 atoms, 252 k-points): 1.8 min on 16 vCPUs (AMD EPYC).", "pydefect, finite-size charge corrections, 14 runs: 2 to 3 s each on 4 vCPUs (AMD EPYC), summing to 31 s.", "Its runs, timed or not, include those on the perfect crystal, and the semilocal search for the defect's structures."]}}